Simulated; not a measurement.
{"formula": "Ca2MgIr2", "space_group": "C2/c", "property": "magnetic ground state among collinear orders", "method": {"name": "r²SCAN", "program": "dft", "known_error": "On metals with no moment on V to Ni or in an f shell in our tests, it told rightly whether a magnet has a net moment or is an antiferromagnet in 4 of 7, gave moments to 7 of 18 that have no magnetic order, and made weak magnets' moments several times too large. Its competing phases and elements may have used any of our builds. Put on one zero, their energies agreed within 0.13 meV per atom in nine of ten, but about one magnetic run in fifty ended in another state."}, "notes": ["The moments are spins alone, and a site's is that within a sphere whose radius is about 0.4 of its atom's shortest bond.", "The values with spin–orbit coupling rest on a further run, with no atom moved and the spins started along c. All the others leave it out."], "caution": "Some of these results are doubtful; see the notes after them.", "values": {"magnetic_order": "ferromagnetic", "kind_of_order_is_decided_in_this_method": false, "net_moment_μB_per_formula_unit": 0.49, "magnetisation_T": 0.052, "site_moments_μB": {"Ir": 0.23}, "spin_polarisation_at_fermi_level_percent": -1, "with_spin_orbit": {"sizes_of_spin_moments_μB": {"Ir": 0.18}, "net_spin_moment_μB_per_formula_unit": 0.4}, "without_it_on_the_same_k_points": {"sizes_of_spin_moments_μB": {"Ir": 0.22}, "net_spin_moment_μB_per_formula_unit": 0.49}, "list_of_orders": [{"order": "parallel spins", "energy_meV_per_magnetic_atom": 0}, {"order": "spins opposed in all of the Ir–Ir pairs at 4.35 Å", "energy_meV_per_magnetic_atom": 1.3}, {"order": "no moments", "energy_meV_per_magnetic_atom": 11.4}]}, "structure": {"cell": {"a": 9.796, "b": 5.671, "c": 8.049, "beta": 103.67}, "sites": [["Ca", "8f", 0.1496, 0.1416, 0.1486], ["Mg", "4e", 0, 0.6103, 0.25], ["Ir", "8f", 0.1391, 0.354, 0.5089]], "relaxed_in": "r²SCAN", "starting_structure": "a calculated one from the Alexandria database"}, "ground_state": {"method": "r²SCAN", "program": "dft", "energy_above_hull_meV_per_atom": 49}, "notes_on_the_results": {"notes": ["By their coarse meshes of k-points, the list's energies can be several meV off.", "The polarisation is averaged over about 0.1 eV, and is negative since it favours the minority spin.", "Another structure of this formula, one from Alexandria in space group Immm, lies 34 meV per atom below the crystal.", "The magnetic order is undecided, since the lowest states are too close to rank with confidence. One of them has opposed spins and no net moment, and the values are for another. DFT often gives a metal weak moments that the real one lacks, so this one's may not be real.", "This is the lowest state found from 11 collinear starts. The list's distances and energies, per Ir, are from rougher runs with fewer k-points, on the structure relaxed from parallel spins. With the full k-points, and relaxed only where that promised a gain, the best other state lies 1.3 meV per Ir higher."]}}